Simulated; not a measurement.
{"series": "Capture at the levels of Li_Zr in monoclinic ZrO₂", "what_changes": "the charge", "about": "These values are gathered from the members' own records, and the series may have further members that aren't given here. A pair of members is compared in the methods that have both. The methods disagree on it if two put it in opposite orders, each by more than any stated margin, and it's otherwise too close to tell if one is within that margin. Signs are counted likewise. A percentage is null where the mean size is within the margin. Agreement between methods doesn't show that they're right.", "quantities": [{"quantity": "the level above the valence band, in eV", "methods_and_checks": ["DFT, in supercells of 120 to 224 sites, with the screened hybrid HSE06, r²SCAN with 1/ε∞ of exact exchange (DD-r²SCAN), the middle-range hybrid HISS and plain r²SCAN. Each has its own band edges and its own curves, along the line between the two charges' minima. A small v is a vacancy. HSE06's levels passed their lab check, missing 55 measured ones, mostly in Si, Ge and GaN, by 0.13 eV on average (10% of the gap), while HISS's and r²SCAN's failed it. HSE06's differences within a host missed by 0.14 eV, nearly their own mean size, its only three in oxides were about 0.4 eV too shallow, and no gate oxide or silicon nitride was checked."], "members": [{"member": "(0/-1)", "HSE06": 1.61, "DD-r²SCAN": 1.93, "HISS": 2.09, "r²SCAN": 0.83}, {"member": "(-1/-2)", "note": "-2 is never the stable charge. Its own record has further notes.", "HSE06": 2.13, "DD-r²SCAN": 2.26, "HISS": 2.62, "r²SCAN": 1.17}, {"member": "(-2/-3)", "note": "-2 is never the stable charge.", "HSE06": 1.32, "DD-r²SCAN": 1.76, "HISS": 1.93, "r²SCAN": 0.61}], "agreement": {"margin": 0.03, "all methods": {"on_each_member's_sign": {"disagree": 0}, "on_each_pair's_order": {"disagree": 0}}, "DD-r²SCAN against HSE06": {"on_each_member's_sign": {"disagree": 0}, "on_each_pair's_order": {"disagree": 0}, "mean_difference": 0.297, "mean_absolute_difference_as_percent_of_the_mean_size": 17.6, "mean_absolute_difference_in_changes_between_members_as_percent_of_their_mean_size": 38.3}, "HISS against HSE06": {"on_each_member's_sign": {"disagree": 0}, "on_each_pair's_order": {"disagree": 0}, "mean_difference": 0.527, "mean_absolute_difference_as_percent_of_the_mean_size": 31.2, "mean_absolute_difference_in_changes_between_members_as_percent_of_their_mean_size": 16.0}, "r²SCAN against HSE06": {"on_each_member's_sign": {"disagree": 0}, "on_each_pair's_order": {"disagree": 0}, "mean_difference": -0.817, "mean_absolute_difference_as_percent_of_the_mean_size": 48.4, "mean_absolute_difference_in_changes_between_members_as_percent_of_their_mean_size": 30.9}}}, {"quantity": "the mean of the two charges' relaxation energies, in eV", "methods_and_checks": ["DFT, in supercells of 120 to 224 sites, with the screened hybrid HSE06, r²SCAN with 1/ε∞ of exact exchange (DD-r²SCAN), the middle-range hybrid HISS and plain r²SCAN. Each has its own band edges and its own curves, along the line between the two charges' minima. A small v is a vacancy. These missed their lab check: 20 in HSE06, mostly in GaN, were too large by 0.17 eV on average (53% of their mean), as an offset and not a factor, though changes within a host were good to 28%."], "members": [{"member": "(0/-1)", "note": "r²SCAN's rests on an extended curve.", "HSE06": 1.51, "DD-r²SCAN": 1.56, "HISS": 1.71, "r²SCAN": 1.25}, {"member": "(-1/-2)", "note": "-2 is never the stable charge. Its own record has further notes. HSE06's, DD-r²SCAN's, HISS's and r²SCAN's rest on an extended curve. In r²SCAN the relaxation energy of Li_Zr(-1) is from a calculated point that the curves leave out, where the carrier has partly spread.", "HSE06": 3.51, "DD-r²SCAN": 3.62, "HISS": 4.14}, {"member": "(-2/-3)", "note": "-2 is never the stable charge. HSE06's, DD-r²SCAN's and r²SCAN's rest on an extended curve.", "HSE06": 1.39, "DD-r²SCAN": 1.5, "HISS": 1.64, "r²SCAN": 1.02}]}, {"quantity": "the classical barrier to capturing an electron, in eV, where the level is in the gap and the curves give one under 2.5", "methods_and_checks": ["DFT, in supercells of 120 to 224 sites, with the screened hybrid HSE06, r²SCAN with 1/ε∞ of exact exchange (DD-r²SCAN), the middle-range hybrid HISS and plain r²SCAN. Each has its own band edges and its own curves, along the line between the two charges' minima. A small v is a vacancy. These missed their lab check: half of 16 in HSE06 were 0.12 to 2.3 eV where the measured activation energy is under 0.09, so a high one doesn't show that the real capture is slow."], "members": [{"member": "(0/-1)"}, {"member": "(-1/-2)", "note": "-2 is never the stable charge. Its own record has further notes. HSE06's, DD-r²SCAN's, HISS's and r²SCAN's rest on an extended curve.", "HSE06": 0.09, "DD-r²SCAN": 0.02, "r²SCAN": 0.06}, {"member": "(-2/-3)", "note": "-2 is never the stable charge."}]}, {"quantity": "the classical barrier to capturing a hole, in eV, where the level is in the gap and the curves give one under 2.5", "methods_and_checks": ["DFT, in supercells of 120 to 224 sites, with the screened hybrid HSE06, r²SCAN with 1/ε∞ of exact exchange (DD-r²SCAN), the middle-range hybrid HISS and plain r²SCAN. Each has its own band edges and its own curves, along the line between the two charges' minima. A small v is a vacancy. These missed their lab check: half of 16 in HSE06 were 0.12 to 2.3 eV where the measured activation energy is under 0.09, so a high one doesn't show that the real capture is slow."], "members": [{"member": "(0/-1)", "note": "HSE06's, DD-r²SCAN's, HISS's and r²SCAN's rest on an extended curve.", "HSE06": 0.01, "DD-r²SCAN": 0.05, "HISS": 0.03, "r²SCAN": 0.02}, {"member": "(-1/-2)", "note": "-2 is never the stable charge. Its own record has further notes. HSE06's and r²SCAN's rest on an extended curve."}, {"member": "(-2/-3)", "note": "-2 is never the stable charge. HSE06's, DD-r²SCAN's, HISS's and r²SCAN's rest on an extended curve.", "HSE06": 0.0, "DD-r²SCAN": 0.02, "HISS": 0.02, "r²SCAN": 0.01}]}]}